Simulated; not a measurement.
{"formula": "C8H4KNO2", "space_group": "P2_1/c", "property": "spin–orbit splittings at the band edges", "method": {"name": "r²SCAN with spin–orbit coupling", "program": "dft", "known_error": "In our tests on 11 semiconductors with no atom heavier than tellurium, r²SCAN's split-off energies were typically 5% under the measured ones (in Carrier and Wei, arXiv:cond-mat/0403409), while its gaps are usually too narrow, and its spin splittings have had only one test against measurement (Sakano et al., arXiv:1205.3005)."}, "notes": ["The bands, and so the gap, were made self-consistent with spin–orbit coupling, with no atom moved.", "The crystal has an inversion, which with time reversal keeps every level twofold, so no band's spins are split.", "The remaining notes are on the crystal's structure and ground state.", "The gap in r²SCAN+rVV10 is typically 20 to 30% too narrow, by our tests."], "structure": {"cell": {"a": 3.732, "b": 26.897, "c": 7.407, "beta": 106.25}, "sites": [["K", "4e", 0.2475, 0.03, 0.2421], ["C", "4e", 0.0819, 0.0723, 0.6488], ["C", "4e", 0.1265, 0.1555, 0.4707], ["C", "4e", 0.2139, 0.1235, 0.6224], ["C", "4e", 0.2923, 0.2026, 0.4987], ["C", "4e", 0.3759, 0.6831, 0.6771], ["C", "4e", 0.4582, 0.1368, 0.7942], ["C", "4e", 0.4786, 0.0927, 0.9203], ["C", "4e", 0.465, 0.7162, 0.8287], ["O", "4e", 0.1516, 0.5487, 0.9725], ["O", "4e", 0.3297, 0.5906, 0.4141], ["N", "4e", 0.2514, 0.0555, 0.8266], ["H", "4e", 0.0635, 0.6447, 0.1632], ["H", "4e", 0.2334, 0.2293, 0.3846], ["H", "4e", 0.1826, 0.6932, 0.5432], ["H", "4e", 0.3429, 0.753, 0.8127]], "relaxed_in": "r²SCAN+rVV10", "starting_structure": "a measured one from the Crystallography Open Database"}, "values": {"r²SCAN_gap_without_the_coupling_eV": 3.01, "r²SCAN_gap_with_the_coupling_eV": 3.01, "valence_top_at": "Γ", "conduction_bottom_at": "Γ", "valence_spin_splitting_meV": 0, "valence_spin_splitting_coefficient_α_eV_Å": 0, "conduction_spin_splitting_meV": 0, "conduction_spin_splitting_coefficient_α_eV_Å": 0}, "ground_state": {"method": "r²SCAN+rVV10", "program": "dft", "energy_above_hull_meV_per_atom": 187, "magnetic_order": "none"}, "notes_on_the_results": {"notes": ["Without the coupling, neither edge is a threefold level that lies clear of the other bands, so no split-off energy is given.", "The remaining notes are on the crystal's structure and ground state.", "Its volume ends 5% smaller than in the measured structure from which it began. The calculation leaves out thermal and zero-point expansion."]}, "run_times": {"this_property": ["r²SCAN single point, 2 runs (64 atoms): 11 s (18 k-points) and 22 s (60 k-points) on 16 vCPUs (AMD EPYC).", "r²SCAN single point with band energies, 2 runs (64 atoms, 18 k-points): 12 s (bands at 10 k-points) and 31 s (bands at 71 k-points) on 16 vCPUs (AMD EPYC).", "r²SCAN+SOC single point with band energies (64 atoms, 18 k-points, with a search for the band edges over many further k-points): 39 s on 16 vCPUs (AMD EPYC).", "Together these used 31 vCPU-minutes."]}}